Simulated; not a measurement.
{"formula": "SrLaSeS", "space_group": "R3m", "property": "optical response and colour of a metal", "method": {"name": "r²SCAN+rVV10", "program": "dft", "known_error": "In our tests on 21 metals, its reflectance near 633 nm missed the measured one by 4 percentage points in the median, but by 19 to 28 in copper, TiN and AuAl₂, and in an earlier test by 38 in VN."}, "notes": ["The spectrum is that of independent particles, without local fields or spin–orbit coupling. The free electrons' damping isn't calculated, but taken as 0.1 eV. The transitions between bands are smeared by 0.1 eV, and their lifetimes, which would smooth peaks and dips, are left out.", "A reflectance is a flat surface's at normal incidence, and the colour is that of its mirror reflection in daylight. They and ε are means over polarisations. The film is free-standing and has that mean ε, and the sunlight is AM1.5G. The sphere is far smaller than the wavelength, and a value for a range is a mean over photon energy. The dip is the lowest clear local minimum from 390 to 750 nm, and its place is only rough.", "r²SCAN+rVV10 misplaces the f levels of La, so the transitions from or to them are unreliable.", "The lowest plasmon is taken as the first energy at which ε₁ rises through zero with an ε₂ under 2, or under 5 if that zero is sharp. The strongest peak of energy loss can lie far higher."], "values": {"unscreened_plasma_energy_of_free_electrons_eV": 3.74, "least_unscreened_plasma_energy_over_polarisations_eV": 3.39, "polarisation_of_plasmon_and_onset": "across c", "lowest_plasmon_eV": 1.64, "interband_onset_eV": null, "width_of_clear_window_above_plasmon_eV": 0.0, "reflectance_percent": {"450 nm": 9, "550 nm": 12, "633 nm": 16, "650 nm": 14}, "permittivity_at_633_nm": {"ε1": 1.3, "ε2": 2.8}, "dip_in_reflectance": {"wavelength_nm": 460, "reflectance_percent": 8}, "interband_ε2": {"0.5 eV": 4.6, "0.75 eV": 8.9, "1 eV": 3.8, "1.25 eV": 1.6, "1.5 eV": 1.1, "2 eV": 2.4, "3 eV": 0.72, "5 eV": 5.6}, "colour_CIELAB": {"L*": 42, "a*": 5, "b*": 11, "C*": 12}, "sunlight_absorbed_by_an_opaque_piece_percent": 61, "daylight_through_a_10_nm_film_percent": 82, "width_of_hyperbolic_range_eV": 0.0, "absorption_of_a_small_sphere_in_water_um2_per_um3": {"400 to 700 nm": 11, "700 to 1350 nm": 30}, "mean_interband_ε2_from_800_to_2500_nm": 3.8}, "structure": {"cell": {"a": 4.238, "c": 21.191}, "sites": [["Sr", "3a", 0, 0, 0], ["La", "3a", 0, 0, 0.4929], ["Se", "3a", 0, 0, 0.2454], ["S", "3a", 0, 0, 0.7475]], "relaxed_in": "r²SCAN+rVV10", "starting_structure": "a calculated one from the Alexandria database"}, "ground_state": {"method": "r²SCAN+rVV10", "program": "dft", "energy_above_hull_meV_per_atom": 76, "magnetic_order": "none"}, "notes_on_the_results": {"notes": ["The free electrons' plasma energy is 3.74 eV (3.9 across c and 3.4 along c). The plasmon is given for light polarised across c, where the crystal conducts best. With the transitions between bands, the lowest plasmon lies at 1.64 eV, where that polarisation's ε₁ rises through zero and ε₂, with the free electrons' part, is 1.4. By axis, the lowest plasmons are: 1.64 eV across c and 1.72 eV along c.", "Up to 8 eV, the mean ε₂ of the transitions between bands has local peaks of 9.5 at 0.8 eV, 2.6 at 2.0 eV and 7.8 at 6.9 eV. For light polarised across c, the ε₂ of the transitions between bands is already over 1 at 0.3 eV, the lowest energy that is looked at, so no onset is given. But it falls under 1 higher up. Counting only energies below 5 eV, it stays there longest from 2.59 eV, and that stretch ends at 3.51 eV. It is over 1 at the plasmon, so no clear window, in which it would stay under 1, opens there.", "At 633 nm, by axis, ε is 1.1 + 3.8i across c and 1.8 + 0.68i along c. Depending on the polarisation, it reflects 22% across c and 4% along c, a contrast of 18 points.", "Between 0.5 and 5 eV, a small sphere of it in water absorbs with its most prominent peak at 1.38 eV, where its cross-section for each volume is 88 μm² per μm³ and ε is −3.4 + 1.4i. The sphere's plasmon needs ε₁ near −3.5 and a small ε₂.", "From 7.35 eV to 7.55 eV, ε₁ is negative for one polarisation and positive for another, and that is the widest of several such stretches. But to count as hyperbolic it has to be larger in size than ε₂ in both, and no such range is 0.05 eV wide. Within that stretch it comes nearest at 7.42 eV, where ε is −0.61 + 7.3i across c and 0.55 + 7.5i along c."]}, "run_times": {"this_property": ["r²SCAN+rVV10 single point with independent-particle optics (4 atoms, 500 k-points, 70 bands, k·p interpolation between the k-points): 42 s on 4 vCPUs (AMD EPYC)."]}}